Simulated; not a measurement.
{"formula": "Ba3LaTa3O12", "space_group": "R3m", "property": "second-order optical susceptibility", "method": {"name": "r²SCAN perturbation theory to third order, for the electrons at low frequency with the ions held", "program": "The DFT code, with our own scripts for the figures over directions", "known_error": "In our tests on 17 crystals with gaps over 1.5 eV in r²SCAN, a main entry was typically 15% from the one measured with infrared light and at worst 3 times it, in NaNO₂, and small entries were far rougher."}, "notes": ["The response has local fields but no excitons, and keeps r²SCAN's own gap, which is about 3.8 eV on its k-mesh, though a mesh can miss the band edges.", "d is half of χ⁽²⁾, in Voigt's notation with x along a and z along c. Symmetry, and Kleinman's at low frequency, gives the entries that aren't listed, and all change sign in the inverted crystal.", "A powder's d is Kurtz and Perry's root mean square over orientations, which ignores phase matching. The largest d is a size, without its sign.", "Miller's ratio is the powder's d over the cube of the mean linear susceptibility.", "The values leave out spin–orbit coupling.", "The remaining notes are on the crystal's structure and ground state.", "In a wide-gap oxide of Ti, V, Nb, Ta, Mo or W, the gap in r²SCAN is typically 0 to 15% below the measured edge of absorption, by our tests."], "caution": "Some of these results are doubtful; see the notes after them.", "structure": {"cell": {"a": 5.751, "c": 27.678}, "sites": [["Ba", "3a", 0, 0, 0], ["Ba", "3a", 0, 0, 0.1546], ["Ba", "3a", 0, 0, 0.5776], ["La", "3a", 0, 0, 0.722], ["Ta", "3a", 0, 0, 0.2901], ["Ta", "3a", 0, 0, 0.4434], ["Ta", "3a", 0, 0, 0.8664], ["O", "9b", 0.1662, 0.8338, 0.3241], ["O", "9b", 0.1656, 0.8344, 0.9091], ["O", "9b", 0.1685, 0.8315, 0.078], ["O", "9b", 0.1689, 0.8311, 0.4934]], "relaxed_in": "r²SCAN", "starting_structure": "a calculated one from the Materials Project"}, "values": {"powder_d_pm_per_V": 1.67, "largest_d_with_pump_and_harmonic_polarised_alike_pm_per_V": 2.41, "light_polarised_for_that_d": "at θ = 86° from z and φ = −30° from x", "d_pm_per_V": {"d22": -2.39, "d33": 0.5, "d31": -0.19}, "refractive_indices_for_light_polarised": {"across c": 2.189, "along c": 2.125}, "miller_ratio_pm_per_V": 0.033}, "measured": ["Measured on Ba3La(TaO4)3 (phase not stated): refractive index 2.021 (at 589 nm, least principal value).", "Measured on Ba3La(TaO4)3 (phase not stated): refractive index 2.161 (at 589 nm, middle principal value)."], "ground_state": {"method": "r²SCAN", "program": "dft", "energy_above_hull_meV_per_atom": 42, "magnetic_order": "none"}, "notes_on_the_results": {"notes": ["A vibration at Γ is imaginary, at 165i cm⁻¹, so in r²SCAN the crystal would distort, unless zero-point motion or heat holds it. The values are for the structure as it stands."]}, "run_times": {"this_property": ["r²SCAN DFPT Raman tensors and χ⁽²⁾ with their ground state (19 atoms, 3×3×3 k-mesh, 5×5×5 k-mesh for the density and further k-points of its own for the field's response): 2.0 min on 16 vCPUs (Intel Xeon)."]}}